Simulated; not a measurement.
{"formula": "CuHBS3O12", "space_group": "P-1", "property": "Bader charges", "method": {"name": "r²SCAN+U (U = 3 eV on Cu), with Bader's analysis of the density", "program": "our DFT code", "known_error": "In our tests on over 100 crystals, our DFT code's and VASP's mean charges of an element differed by 0.01 e in the median, and by about 0.3 e at most, in perchlorates, where our DFT code's match a calculation with all the electrons."}, "notes": ["Sites are numbered by element in the order of the structure's list, and are given only where an element's atoms differ by 0.05 e or more.", "A Bader charge is not an oxidation state: in a salt it's usually smaller, and in an alloy it also counts how the atoms share the space.", "Our own script averages the atoms' charges, and gives any maximum of the density on a bond between two like atoms of a non-metal or metalloid to those atoms.", "The remaining notes are on the crystal's structure and ground state.", "In our tests on ten oxides and oxychlorides of divalent Cu, the gap in r²SCAN with a U missed measured ones by 0.4 eV on average, and was from 1.0 too narrow to 0.4 too wide.", "r²SCAN+U can choose the wrong magnetic order, or give one to a crystal that really has none."], "structure": {"cell": {"a": 5.34, "b": 7.106, "c": 11.326, "alpha": 80.89, "beta": 80.33, "gamma": 81.44}, "sites": [["Cu", "1a", 0, 0, 0], ["Cu", "1g", 0, 0.5, 0.5], ["H", "2i", 0.4069, 0.0239, 0.3404], ["B", "2i", 0.4866, 0.5213, 0.1766], ["S", "2i", 0.1096, 0.8, 0.2635], ["S", "2i", 0.3237, 0.2989, 0.0446], ["S", "2i", 0.4723, 0.7228, 0.6191], ["O", "2i", 0.016, 0.1635, 0.845], ["O", "2i", 0.0451, 0.3248, 0.647], ["O", "2i", 0.0923, 0.2072, 0.0702], ["O", "2i", 0.157, 0.9709, 0.3054], ["O", "2i", 0.2529, 0.3353, 0.4045], ["O", "2i", 0.2812, 0.4361, 0.1396], ["O", "2i", 0.3111, 0.4329, 0.926], ["O", "2i", 0.3196, 0.6986, 0.5321], ["O", "2i", 0.3668, 0.6181, 0.742], ["O", "2i", 0.3813, 0.6905, 0.2329], ["O", "2i", 0.4353, 0.9347, 0.6368], ["O", "2i", 0.4378, 0.8225, 0.9552]], "relaxed_in": "r²SCAN+U (U = 3 eV on Cu)", "starting_structure": "a calculated one from the Open Quantum Materials Database"}, "values": {"mean_charges_e": {"Cu": 1.42, "H": 0.69, "B": 2.46, "S": 4.09, "O": -1.4}, "charges_of_unlike_sites_e": {"O1": -1.37, "O2": -1.36, "O3": -1.36, "O4": -1.39, "O5": -1.38, "O6": -1.47, "O7": -1.47, "O8": -1.38, "O9": -1.46, "O10": -1.48, "O11": -1.33, "O12": -1.39}, "mean_basin_volumes_Å3": {"Cu": 9.6, "H": 1.3, "B": 1.1, "S": 3.5, "O": 15.3}}, "ground_state": {"method": "r²SCAN+U", "program": "our DFT code", "energy_above_hull_meV_per_atom": 0, "magnetic_order": "ferrimagnetic"}, "notes_on_the_results": {"notes": ["The remaining notes are on the crystal's structure and ground state.", "Its opposed Cu moments are equal, as in an antiferromagnet, and it counts as ferrimagnetic only because no symmetry relates their sites."]}, "run_times": {"this_property": ["Our DFT code, r²SCAN+U single point with Bader charges (36 atoms, 120 k-points, spin-polarised): 4.0 min on 16 vCPUs (Intel Xeon)."]}}